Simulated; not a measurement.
{"formula": "PtRhF6", "space_group": "P-1", "property": "relaxed structure and formation energy", "method": {"name": "r²SCAN", "program": "our DFT code", "known_error": "On oxides and halides in our tests, it missed measured formation enthalpies by 0.07 eV per atom and volumes by 1% on average. Its competing phases and elements may have used any of our builds. Put on one zero, their energies agreed within 0.13 meV per atom in nine of ten, but about one magnetic run in fifty ended in another state."}, "notes": ["A learned potential took the relaxation's first steps, and DFT finished it. No distortion of lower symmetry was looked for, except any that an order of spins or orbitals brings, so the crystal may be unstable against one.", "The values with spin–orbit coupling rest on a further run, with no atom moved and the spins started along c. All the others leave it out. In our tests on six compounds, our DFT code and VASP differed by 0.01 eV per atom on average in the coupling's effect on the formation energy.", "The hull is built from a list of measured and predicted phases of these elements, in the same method. Most of those were relaxed by a learned potential and then loosely by DFT, which in a few left the potential's cell as it was.", "In our tests the cohesive energies of 22 transition metals missed by 0.4 eV per atom on average, and a compound carries its elements' errors in proportion.", "A label such as F1 counts that element's sites, in the structure's order.", "The formation energy is relative to fcc Pt, fcc Rh and F₂ molecules.", "Its gap is called direct or indirect in the zone of the magnetic cell, which is 4 times as large as the crystal's primitive cell and folds its bands.", "The magnetic orders were compared without spin–orbit coupling, which is strong on Pt, and can change which is lowest.", "r²SCAN can choose the wrong magnetic order, or give one to a crystal that really has none."], "caution": "Some of these results are doubtful; see the notes after them.", "structure": {"cell": {"a": 4.894, "b": 4.965, "c": 5.338, "alpha": 65.05, "beta": 89.81, "gamma": 60.94}, "sites": [["Pt", "1a", 0, 0, 0], ["Rh", "1f", 0.5, 0, 0.5], ["F", "2i", 0.0896, 0.165, 0.2525], ["F", "2i", 0.2473, 0.1705, 0.7502], ["F", "2i", 0.4338, 0.4654, 0.2641]], "relaxed_in": "r²SCAN", "before_relaxation": {"source": "a calculated one from the Alexandria database", "space_group": "R-3", "cell": {"a": 5.106, "c": 14.249}, "sites": [["Pt", "3a", 0, 0, 0], ["Rh", "3b", 0, 0, 0.5], ["F", "18f", 0.0016, 0.3483, 0.2492]]}}, "values": {"formation_energy_eV_per_atom": -1.545, "energy_above_hull_meV_per_atom": 36, "cohesive_energy_eV_per_atom": 3.59, "band_gap_eV": 0.68, "gap_is_direct": false, "least_direct_gap_eV": 0.78, "density_g_per_cm3": 6.88, "volume_Å3_per_atom": 12.43, "magnetic_order": "antiferromagnetic", "kind_of_order_is_decided_in_this_method": false, "net_moment_μB_per_formula_unit": 0.0, "formation_energy_with_spin_orbit_eV_per_atom": -1.556, "band_gap_with_spin_orbit_eV": 0.67, "dimensions_of_bonding": 3, "is_polar": false, "nearest_neighbours_Å": {"Rh–F": 1.96, "Pt–F": 1.99}, "neighbours": {"Pt": "6 F (2 at 1.99, 2 at 2.00 and 2 at 2.22 Å)", "Rh": "6 F (2 at 1.96 and 4 at 1.99 Å) [RhF₆ octahedron]", "F1": "1 Rh at 1.99 Å and 1 Pt at 1.99 Å (Rh–F–Pt 131°)", "F2": "1 Rh at 1.99 Å and 1 Pt at 2.00 Å (Rh–F–Pt 130°)", "F3": "1 Rh at 1.96 Å and 1 Pt at 2.22 Å (Rh–F–Pt 134°)"}, "shortest_distances_of_other_pairs_Å": {"Pt–Rh": 3.62}, "lowest_mixture_of_other_formulas": [{"formula": "RhF3", "space_group": "R-3c", "share_of_atoms": 0.5, "formation_energy_eV_per_atom": -1.811, "structure_is_from": "the Materials Project"}, {"formula": "PtF4", "space_group": "Fdd2", "share_of_atoms": 0.469, "formation_energy_eV_per_atom": -1.44, "structure_is_from": "the Materials Project"}, {"formula": "Pt", "share_of_atoms": 0.031}], "energy_above_that_mixture_meV_per_atom": 36}, "notes_on_the_results": {"notes": ["The crystal's relaxation began in space group R-3 with 8 atoms in the primitive cell, and didn't keep that symmetry.", "Through its 6 F, Pt shares corners with 6 Rh. Through its 6 F, Rh shares corners with 6 Pt.", "Another structure of this formula, one built by analogy with a form of CoPtF₆, in space group R-3, lies 18 meV per atom above the crystal.", "The magnetic order is undecided, since the states that were compared may fill their orbitals differently.", "Against the structure on which the magnetic orders were first compared, the lowest one's relaxation strains the crystal by up to 3.7% and shifts atoms by up to 0.12 Å.", "Without a U, the gap in r²SCAN of a compound with moments on an open d shell can be several times too narrow."]}, "run_times": {"relaxation_and_ground_state": ["The learned potential PET-MAD, first guess at the structure, which DFT may not use (8 atoms): 8 s on 4 vCPUs (AMD EPYC).", "Our DFT code, r²SCAN single point, 7 runs (8 atoms): from 8 s (98 k-points, spin-polarised) to 16 s (8×8×8 k-mesh, spin-polarised, light settings) on 4 vCPUs (AMD EPYC), summing to 76 s.", "Our DFT code, r²SCAN single point, 12 runs (spin-polarised): from 9 s (8 atoms, 10×10×10 k-mesh) to 64 s (32 atoms, 256 k-points) on 16 vCPUs (AMD EPYC), summing to 5.0 min.", "Our DFT code, r²SCAN relaxation, 3 runs (spin-polarised): from 12 s (8 atoms, 432 k-points, 6 steps) to 2.6 min (32 atoms, 100 k-points, 16 steps) on 16 vCPUs (AMD EPYC), summing to 3.5 min.", "Our DFT code, r²SCAN single point with band energies, 3 runs (32 atoms, spin-polarised): from 19 s (32 k-points, bands at 12 k-points) to 2.2 min (256 k-points, bands at 186 k-points) on 16 vCPUs (AMD EPYC), summing to 3.9 min.", "Our DFT code, r²SCAN+SOC single point with band energies (32 atoms, 32 k-points, bands at 12 k-points): 5.6 min on 16 vCPUs (AMD EPYC).", "Together these used 4.9 vCPU-hours."]}}